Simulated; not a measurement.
{"formula": "Ca6Sn2NSe", "space_group": "Fm-3m", "property": "Mössbauer parameters", "of": {"nucleus": "119Sn"}, "method": {"name": "r²SCAN+rVV10", "program": "dft", "known_error": "In our tests its isomer shifts missed 27 measured ones by 0.12 mm/s on average, and its splittings were typically a quarter off, and too large for tin(II)."}, "notes": ["The parameters are for atoms at rest. Velocities are for the γ ray of 23.87 keV.", "The isomer shift is against CaSnO₃ or SnO₂, from the density at the nucleus by a straight line that is fitted to the measured shifts of 27 sites. How well it ranks similar crystals hasn't been tested.", "The values leave out spin–orbit coupling."], "structure": {"cell": {"a": 10.256}, "sites": [["Ca", "24e", 0.2312, 0, 0], ["Sn", "8c", 0.25, 0.25, 0.25], ["N", "4a", 0, 0, 0], ["Se", "4b", 0.5, 0.5, 0.5]], "relaxed_in": "r²SCAN+rVV10", "starting_structure": "a calculated one from the Alexandria database"}, "values": {"sites": {"Sn": {"isomer_shift_mm_per_s": 1.88, "quadrupole_splitting_mm_per_s": 0}}}, "ground_state": {"method": "r²SCAN+rVV10", "program": "dft", "energy_above_hull_meV_per_atom": 76, "magnetic_order": "none"}, "notes_on_the_results": {"notes": ["By Löwdin's projections, Sn's valence shell holds 1.52 s and 3.49 p electrons. These counts move charge from anions to cations, so they compare only between sites with like neighbours, and to about 0.03 electron. In a few test crystals an s electron was worth about +3.6 mm/s of shift, and a p electron −0.4."]}, "run_times": {"this_property": ["r²SCAN+rVV10 single point with electric field gradients (10 atoms, 12×12×12 k-mesh): 10 s on 16 vCPUs (AMD EPYC).", "r²SCAN+rVV10 single point with electric field gradients (10 atoms, 9×9×9 k-mesh): 18 s on 4 vCPUs (AMD EPYC).", "r²SCAN+rVV10 single point (10 atoms, 7×7×7 k-mesh): 19 s on 4 vCPUs (AMD EPYC).", "Together these used 5.1 vCPU-minutes."]}}